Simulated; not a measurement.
{"formula": "MnRh2Cu", "space_group": "P4/mmm", "property": "plasma frequency and Fermi velocity", "method": {"name": "r²SCAN", "program": "The DFT code and BoltzTraP2 26.3.1", "known_error": "In our tests on 28 metals, its plasma frequencies missed the measured ones by 13% in the median and were mostly too high, most of all in the magnets Fe and FeSn, at 1.7 and 2.6 times the measured."}, "notes": ["BoltzTraP2 interpolated the bands from 2197 irreducible k-points. The sums over the Fermi surface are at 300 K, without spin–orbit coupling. The plasma frequency is Drude's, unscreened. All electrons are taken to have one mean free path λ, which isn't calculated. Correlations that make electrons heavier are left out.", "These are the figures of the magnetic order that is given, and can change much with that order.", "The remaining notes are on the crystal's structure and ground state.", "r²SCAN can give a metal moments that are too large, or that the real one lacks, and can choose the wrong order."], "values": {"plasma_frequency_eV": 5.76, "rms_fermi_velocity_1e5_m_per_s": 3.91, "resistivity_times_mean_free_path_1e-16_ohm_m2": 6.64, "lowest_plasma_frequency_eV": 5.07, "highest_plasma_frequency_eV": 6.08, "resistivity_times_mean_free_path_along_best_axis_1e-16_ohm_m2": 6.01, "resistivity_times_mean_free_path_along_worst_axis_1e-16_ohm_m2": 8.4, "spin_polarisation_of_current_percent": 21}, "structure": {"cell": {"a": 3.849, "c": 3.553}, "sites": [["Mn", "1a", 0, 0, 0], ["Rh", "2e", 0, 0.5, 0.5], ["Cu", "1c", 0.5, 0.5, 0]], "relaxed_in": "r²SCAN", "starting_structure": "a calculated one from the Alexandria database"}, "ground_state": {"method": "r²SCAN", "program": "dft", "energy_above_hull_meV_per_atom": 70, "magnetic_order": "ferromagnetic"}, "notes_on_the_results": {"notes": ["The plasma frequency is 6.08 eV in the ab plane and 5.07 along c, with a root mean square of 5.76.", "The resistivity times λ is 6.01 × 10⁻¹⁶ Ω m² in the ab plane and 8.40 along c, with a harmonic mean of 6.64.", "The mean plasma frequency is 4.48 eV for the majority spin and 3.62 eV for the minority spin, which add in squares. In these sums the two spins have 0.48 and 0.61 states per eV and atom, with root-mean-square velocities of 4.60 and 3.28 × 10⁵ m/s. With one relaxation time, the current's spin polarisation is 21%, in favour of the majority spin.", "The remaining notes are on the crystal's structure and ground state.", "Another structure of this formula, one built by analogy with a form of VRh₂Cu, in space group Fm-3m, lies 7 meV per atom below the crystal."]}, "run_times": {"this_property": ["r²SCAN single point with band energies (4 atoms, 3,744 k-points, bands at 140 k-points, spin-polarised): 27 s on 4 vCPUs (Intel Xeon).", "r²SCAN single point with band energies, 8 runs (4 atoms, 3,744 k-points, spin-polarised): from 10 s (bands at 320 k-points) to 15 s (bands at 732 k-points) on 16 vCPUs (AMD EPYC), summing to 1.8 min.", "BoltzTraP2, band interpolation and Boltzmann transport, 4 runs (4 atoms): from 12 s (13 bands, 140 irreducible k-points) to 53 s (14 bands, 2,197 irreducible k-points) on 4 vCPUs (AMD EPYC), summing to 1.7 min.", "Together these used 36 vCPU-minutes."]}}